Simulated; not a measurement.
{"material": "ZrO2 with Ti on 3.12% of the cation sites, stress-free", "series": ["Fluorite oxides with 1 Ti on cation sites, in a cell of 32 formula units, stress-free: the host changes", "ZrO2 with 1 X on cation sites, in a cell of 32 formula units, stress-free: the element X changes", "ZrO2 with n Ti on cation sites, in a cell of 32 formula units, stress-free: the number n changes"], "method": "Plane-wave PAW DFT in our DFT code, with static nuclei, in a neutral periodic cell of 32 formula units, Zr31TiO64. Structures were searched with the learned potential PET-MAD, which also proposed the steps, and relaxed on r²SCAN+rVV10's forces at the k-point (¼, ¼, ¼). Values in r²SCAN, PBEsol and LDA are each relaxed again in that functional, on its own lattice, and HSE06's are single points on the r²SCAN+rVV10 structures. Energies, gaps and charges are taken on four k-points that include Γ, after a search for lower electronic states, which also tries spin in the main method, and in the others if the gap is narrow. A gap is between the last filled and the first empty level there, a defect's included. The smooth cutoff is centred at 570 eV, or 510 eV in HSE06. The cell's edges are free and its angles held. The polar phase's long axis is a, its polar and spacer layers alternate along b, and its polar axis is c. Space groups are those of the pure oxides. The starting state was tested for a plateau by relaxing its atoms further, towards 0.001 eV/Å, and then its cell if they moved, and any fall of over 0.5 meV per formula unit was kept. The reversed states and any minimum on a route weren't tested so. The cations are in one fixed quasi-random arrangement. Coordinations are Hoppe's effective ones, with their weighted bond lengths. The dopants' and vacancies' sites aren't searched again in the reversed state, so it can differ in energy. Uniform reversal is a climbing elastic band on which the rows of anions along c are held in step, as is the ions' net shift along a and b. The atoms are otherwise free. A barrier is its top over the starting state. That top wasn't tested for a second unstable direction, so a lower way may lie beside it. The polarisation is half the charge that a reversal moves along c, by Berry phases. Those phases, and the images' and the reversed state's energies, are at (¼, ¼, ¼). The steepest slope is the field along c at which the band's own path would run downhill throughout. Nothing is relaxed in a field, so it only estimates the intrinsic coercive field. Real films switch by nuclei and moving walls, at lower fields. The free path holds no atoms, and its barrier depends on the cell's size. It was searched with PET-MAD, on which its way between the saddles rests. The other methods have only the saddle that is highest in the main one.", "known_errors": ["The checks against measurements give mean differences, for r²SCAN+rVV10 unless another method is named. Our marks were set beforehand. A value's is in brackets, and changes between compositions or stresses have to be within 50% of their size, with 80% going the right way.", "The polarisation by the tetragonal route, against spontaneous ones inferred from Y-doped HfO2 films: 12% off on 3 values (mark 20%). This met our marks.", "That polarisation, against √3 times the remanent one of (111) HfO2 films with Ce, Y or Zr: 2.1 times as large on 5 values (mark 20%); the changes are 46% off; 2 of 2 go the right way. This missed our marks. A remanent value counts only the part of a film that is polar and switches.", "The steepest slope of a uniform reversal's energy against its polarisation, on the route where it's least, against the coercive fields along c of (111) HfO2 films with Ce, Y or Zr: 7.7 times as large on 5 values (mark 50%). This missed our marks. Films switch by nuclei and moving walls.", "Barriers have no measured values. Other dopants weren't checked, nor the effects of vacancies or strain.", "VASP's r²SCAN+rVV10 differs by 4% on 22 barriers (of 74 meV per formula unit on average).", "In undoped crystals, on 24 barriers (of 106 meV per formula unit on average), the differences from the RPA are 5% for r²SCAN+rVV10, 7% for r²SCAN, 5% for PBEsol, 9% for LDA and 12% for HSE06.", "The free path is searched twice, the second time harder, and the lower sound one is kept. ", "Our DFT code warns that the Berry phases' mesh is coarse, but 2×2×4 k-points changed 15 polarisations by 0.3% at most.", "Another quasi-random arrangement of the dopants changed 48 uniform barriers by 11% on average, and 37 meV per formula unit at most."], "doubts": ["Some of these results are doubtful; see the notes after them."], "starting_state": {"r²SCAN+rVV10": {"a_b_c_A": [5.267, 5.05, 5.075], "volume_per_cation_site_A3": 33.75, "by_element": {"Ti": {"coordination": 5.8, "bond_A": 2.014, "bader_charge_e": 2.35}, "Zr": {"coordination": 6.7, "bond_A": 2.145, "bader_charge_e": 2.69}, "O": {"coordination": 3.4, "bond_A": 2.139, "bader_charge_e": -1.34}}, "mean_anion_shifts_from_fluorite_A": {"tetragonal_along_a": 0.361, "polar_along_c": 0.284, "antipolar_along_c": 0.28}}, "gap_eV": {"r²SCAN+rVV10": 3.43, "HSE06": 4.7}}, "uniform_reversal": {"by the tetragonal structure": {"motion": "The threefold oxygens go back through their fluorite sites, and the same layers end polar.", "barrier_meV_per_formula_unit": {"r²SCAN+rVV10": 37.3, "r²SCAN": 35.2, "PBEsol": 37.5, "LDA": 36.8, "HSE06": 35.0}, "polarisation_uC_per_cm2": {"r²SCAN+rVV10": 53.2, "r²SCAN": 50.5, "PBEsol": 54.1, "LDA": 56.6}, "steepest_slope_as_a_field_there_and_back_MV_per_cm": {"r²SCAN+rVV10": [10.0, 10.0], "r²SCAN": [9.6, 9.5], "PBEsol": [10.0, 10.0], "LDA": [10.6, 10.5]}, "reversed_state's_energy_meV_per_formula_unit": {"r²SCAN+rVV10": 0.0, "r²SCAN": 0.0, "PBEsol": 0.0, "LDA": 0.1}, "r²SCAN+rVV10": {"tetragonal_minimum": "yes", "anions'_mean_travel_against_the_cations_A": 0.569, "effective_charge_of_an_anion_over_that_travel_e": -1.97, "images": {"charge_switched_uC_per_cm2": [0.0, 7.6, 14.7, 21.9, 28.6, 39.9, 53.1, 66.5, 78.3, 84.6, 91.6, 98.8, 106.4], "energy_meV_per_formula_unit": [0.0, 6.4, 20.5, 33.4, 37.3, 29.0, 21.1, 29.0, 37.3, 33.3, 20.7, 6.5, 0.0], "largest_force_left_eV_per_A": 0.03}}, "top": {"r²SCAN+rVV10": {"a_b_c_A": [5.244, 5.08, 5.088], "volume_per_cation_site_A3": 33.89, "by_element": {"Ti": {"coordination": 4.5, "bond_A": 1.921, "bader_charge_e": 2.34}, "Zr": {"coordination": 6.3, "bond_A": 2.135, "bader_charge_e": 2.69}, "O": {"coordination": 3.1, "bond_A": 2.126, "bader_charge_e": -1.34}}, "mean_anion_shifts_from_fluorite_A": {"tetragonal_along_a": 0.315, "polar_along_c": -0.127, "antipolar_along_c": -0.097}}, "gap_eV": {"r²SCAN+rVV10": 3.69, "HSE06": 4.97}}}, "with the layers changing roles": {"motion": "The spacer layers turn polar as the polar ones turn into spacers. Halfway is the Pbcn structure, or the tetragonal one where the antipolar shift vanishes.", "barrier_meV_per_formula_unit": {"r²SCAN+rVV10": 96.7, "r²SCAN": 67.7, "PBEsol": 97.0, "HSE06": 48.2}, "HSE06_along_the_band": {"about": "The r²SCAN+rVV10 top is image 6, where the start is 0. HSE06 was run on each inner image whose r²SCAN+rVV10 energy over the start is positive and exceeds 80% of HSE06's at that top, and its highest counts as its top. Its own path wasn't relaxed.", "energy_by_image_meV_per_formula_unit": {"2": 26.7, "3": 46.2, "4": 47.6, "5": 37.8, "6": 31.8, "7": 39.4, "8": 48.2, "9": 46.0, "10": 26.5}}, "another_way": "In r²SCAN+rVV10 this band keeps an antipolar shift halfway, as the Pbcn structure does. A second band to the same state, begun by the tetragonal structure, has a barrier of 39.2 meV per formula unit. So this route's other values aren't for the lowest way to that state.", "polarisation_uC_per_cm2": {"r²SCAN+rVV10": 53.2, "r²SCAN": 50.5, "PBEsol": 54.1, "LDA": 56.6}, "steepest_slope_as_a_field_there_and_back_MV_per_cm": {"r²SCAN+rVV10": [15.3, 15.3], "r²SCAN": [12.1, 12.2], "PBEsol": [15.1, 15.2]}, "reversed_state's_energy_meV_per_formula_unit": {"r²SCAN+rVV10": 0.0, "r²SCAN": 0.0, "PBEsol": 0.0, "LDA": 0.0}, "no_field": "In LDA the band takes another way, or is too irregular for one.", "antipolar_shift_near_halfway_A": {"r²SCAN+rVV10": 0.35, "r²SCAN": 0.37, "PBEsol": 0.35, "LDA": 0.01}, "r²SCAN+rVV10": {"anions'_mean_travel_against_the_cations_A": 0.569, "effective_charge_of_an_anion_over_that_travel_e": -1.97, "images": {"charge_switched_uC_per_cm2": [0.0, 10.8, 23.2, 34.3, 43.8, 52.4, 53.0, 54.7, 62.8, 72.2, 83.2, 95.7, 106.4], "energy_meV_per_formula_unit": [0.0, 11.3, 44.6, 78.3, 94.5, 96.7, 96.9, 96.7, 94.1, 77.6, 44.3, 11.2, 0.0], "largest_force_left_eV_per_A": 0.03}}, "top": {"r²SCAN+rVV10": {"a_b_c_A": [5.652, 4.995, 5.188], "volume_per_cation_site_A3": 36.62, "by_element": {"Ti": {"coordination": 5.5, "bond_A": 1.968, "bader_charge_e": 2.38}, "Zr": {"coordination": 5.8, "bond_A": 2.095, "bader_charge_e": 2.7}, "O": {"coordination": 2.9, "bond_A": 2.089, "bader_charge_e": -1.35}}, "mean_anion_shifts_from_fluorite_A": {"tetragonal_along_a": 0.551, "polar_along_c": 0.001, "antipolar_along_c": 0.355}}, "gap_eV": {"r²SCAN+rVV10": 3.98, "HSE06": 5.28}}}, "across the cation planes": {"motion": "The threefold oxygens go on through a plane of cations, by the Pbcm structure. That moves charge the opposite way to the other two routes.", "barrier_meV_per_formula_unit": {"r²SCAN+rVV10": 122.9, "r²SCAN": 136.3, "PBEsol": 128.0, "LDA": 124.0, "HSE06": 156.6}, "polarisation_uC_per_cm2": {"r²SCAN+rVV10": 67.3, "r²SCAN": 69.3, "PBEsol": 66.9, "LDA": 66.3}, "steepest_slope_as_a_field_there_and_back_MV_per_cm": {"r²SCAN+rVV10": [13.0, 13.0], "r²SCAN": [13.8, 13.8], "PBEsol": [13.7, 13.7], "LDA": [13.8, 13.9]}, "reversed_state's_energy_meV_per_formula_unit": {"r²SCAN+rVV10": 0.1, "r²SCAN": 0.1, "PBEsol": 0.1, "LDA": 0.1}, "r²SCAN+rVV10": {"anions'_mean_travel_against_the_cations_A": 0.7, "effective_charge_of_an_anion_over_that_travel_e": -2.02, "images": {"charge_switched_uC_per_cm2": [0.0, 8.9, 19.6, 33.7, 50.1, 67.3, 84.4, 100.9, 114.9, 125.7, 134.5], "energy_meV_per_formula_unit": [0.0, 7.6, 31.6, 69.9, 107.3, 122.9, 107.2, 69.8, 31.7, 7.7, 0.1], "largest_force_left_eV_per_A": 0.03}}, "top": {"r²SCAN+rVV10": {"a_b_c_A": [5.289, 4.995, 4.98], "volume_per_cation_site_A3": 32.89, "by_element": {"Ti": {"coordination": 5.6, "bond_A": 1.982, "bader_charge_e": 2.34}, "Zr": {"coordination": 6.1, "bond_A": 2.126, "bader_charge_e": 2.68}, "O": {"coordination": 3.0, "bond_A": 2.107, "bader_charge_e": -1.33}}, "mean_anion_shifts_from_fluorite_A": {"tetragonal_along_a": 0.369, "polar_along_c": 0.623, "antipolar_along_c": 0.623}}, "gap_eV": {"r²SCAN+rVV10": 3.62, "HSE06": 4.82}}}}, "easiest_uniform_route": {"r²SCAN+rVV10": "by the tetragonal structure or with the layers changing roles (within 2 meV)", "note": "r²SCAN+rVV10 counts the second band with the layers changing roles. The other methods have only the first bands."}, "lowest_free_path_found": {"search": "PET-MAD relaxed 14 paths, towards 3 reversed states. The one that was kept, by its r²SCAN+rVV10 top, began as the route by the tetragonal structure, taken as a moving front. It has 2 high summits in PET-MAD, of which r²SCAN+rVV10 refined 2. No path began from the second, lower band with the layers changing roles, which might have led to a lower one.", "barrier_meV_per_formula_unit": {"r²SCAN+rVV10": 35.8, "r²SCAN": 33.9, "PBEsol": 36.1, "LDA": 34.4, "HSE06": 33.1}, "note": "Its rows of oxygen are in step at its top, as at a saddle of uniform reversal, though a single atom can lead the motion there.", "r²SCAN+rVV10": {"barrier_eV_per_cell": 1.15, "rows_of_oxygen_at_the_top": {"under a fifth of the way": 0, "on their way": 7, "over four fifths of the way": 1}}, "top": {"r²SCAN+rVV10": {"a_b_c_A": [5.246, 5.08, 5.088], "volume_per_cation_site_A3": 33.9, "by_element": {"Ti": {"coordination": 4.8, "bond_A": 1.934, "bader_charge_e": 2.35}, "Zr": {"coordination": 6.3, "bond_A": 2.135, "bader_charge_e": 2.69}, "O": {"coordination": 3.1, "bond_A": 2.127, "bader_charge_e": -1.34}}, "mean_anion_shifts_from_fluorite_A": {"tetragonal_along_a": 0.317, "polar_along_c": -0.124, "antipolar_along_c": -0.099}}, "gap_eV": {"r²SCAN+rVV10": 3.74, "HSE06": 5.02}}}, "changes": {"from": "ZrO2, stress-free", "the barrier to uniform reversal by the tetragonal structure, in meV per formula unit": {"r²SCAN+rVV10": -4.9, "r²SCAN": -5.6, "PBEsol": -4.0, "LDA": -2.2, "HSE06": -6.1, "methods_agree_on_the_sign": "yes"}, "the barrier to uniform reversal with the layers changing roles, in meV per formula unit": {"r²SCAN+rVV10": -12.4, "r²SCAN": -11.5, "PBEsol": -11.0, "HSE06": -11.3, "methods_agree_on_the_sign": "yes among these, but there is no value in LDA", "note": "The other case's record lists a doubt on this."}, "the barrier to uniform reversal across the cation planes, in meV per formula unit": {"r²SCAN+rVV10": -6.2, "r²SCAN": -6.1, "PBEsol": -6.8, "LDA": -6.7, "HSE06": -7.2, "methods_agree_on_the_sign": "yes"}, "the barrier on the lowest free path found, in meV per formula unit": {"r²SCAN+rVV10": -6.4, "r²SCAN": -6.9, "PBEsol": -5.5, "LDA": -3.9, "HSE06": -7.8, "methods_agree_on_the_sign": "yes"}, "the polarisation that reverses by the tetragonal structure, in μC/cm²": {"r²SCAN+rVV10": -0.5, "r²SCAN": -1.2, "PBEsol": -0.4, "LDA": 0.2, "methods_agree_on_the_sign": "too close to tell"}, "the polarisation that reverses across the cation planes, in μC/cm²": {"r²SCAN+rVV10": 0.8, "r²SCAN": 1.5, "PBEsol": 0.7, "LDA": 0.2, "methods_agree_on_the_sign": "too close to tell"}}, "r²SCAN+rVV10_structure_at_the_top_by_the_tetragonal_structure": {"cell_A": [[10.489, 0.0, 0.0], [0.0, 10.161, 0.0], [0.0, 0.0, 10.176]], "fractional_positions": {"Ti": "0.9890 0.9993 0.0270", "Zr": "0.9928 0.0037 0.5272; 0.0070 0.2467 0.2727; 0.0066 0.2404 0.7826; 0.9925 0.5038 0.0265; 0.9934 0.5018 0.5266; 0.0041 0.7515 0.2734; 0.0067 0.7480 0.7775; 0.2575 0.0072 0.2778; 0.2577 0.0004 0.7779; 0.2458 0.2475 0.0295; 0.2391 0.2469 0.5296; 0.2537 0.5050 0.2759; 0.2551 0.5019 0.7782; 0.2464 0.7490 0.0243; 0.2404 0.7470 0.5259; 0.4940 0.0037 0.0276; 0.4926 0.0042 0.5270; 0.5074 0.2495 0.2783; 0.5053 0.2476 0.7766; 0.4938 0.5037 0.0274; 0.4919 0.5034 0.5269; 0.5066 0.7465 0.2789; 0.5078 0.7460 0.7759; 0.7565 0.0013 0.2755; 0.7554 0.0048 0.7766; 0.7438 0.2472 0.0244; 0.7436 0.2470 0.5255; 0.7579 0.5019 0.2775; 0.7577 0.5047 0.7766; 0.7428 0.7467 0.0286; 0.7448 0.7475 0.5275", "O": "0.1522 0.1305 0.1597; 0.1023 0.1190 0.4034; 0.1443 0.1168 0.6563; 0.0967 0.1037 0.9112; 0.0919 0.3702 0.1314; 0.1609 0.3629 0.3807; 0.0832 0.3579 0.6300; 0.1623 0.3512 0.8758; 0.1459 0.6294 0.1516; 0.1004 0.6200 0.3990; 0.1458 0.6165 0.6499; 0.1037 0.6114 0.8989; 0.0826 0.8761 0.1200; 0.1605 0.8618 0.3743; 0.0864 0.8600 0.6262; 0.1685 0.8484 0.8679; 0.4000 0.1348 0.1493; 0.3532 0.1363 0.4006; 0.3947 0.1328 0.6501; 0.3514 0.1310 0.9004; 0.3390 0.3914 0.1307; 0.4113 0.3923 0.3786; 0.3354 0.3891 0.6304; 0.4104 0.3874 0.8820; 0.3969 0.6356 0.1477; 0.3518 0.6351 0.3977; 0.3952 0.6334 0.6489; 0.3543 0.6311 0.8991; 0.3349 0.8930 0.1282; 0.4123 0.8911 0.3788; 0.3371 0.8895 0.6282; 0.4139 0.8872 0.8812; 0.6501 0.1168 0.1474; 0.6030 0.1175 0.3986; 0.6458 0.1172 0.6483; 0.6018 0.1177 0.8984; 0.5892 0.3613 0.1295; 0.6611 0.3620 0.3801; 0.5849 0.3600 0.6283; 0.6612 0.3629 0.8795; 0.6464 0.6161 0.1495; 0.6031 0.6173 0.4001; 0.6462 0.6179 0.6494; 0.6042 0.6177 0.8993; 0.5877 0.8613 0.1308; 0.6617 0.8616 0.3809; 0.5882 0.8621 0.6301; 0.6647 0.8619 0.8808; 0.9044 0.1235 0.1388; 0.8529 0.1360 0.3911; 0.8950 0.1342 0.6443; 0.8506 0.1390 0.8911; 0.8417 0.3805 0.1353; 0.9119 0.3891 0.3804; 0.8336 0.3912 0.6284; 0.9117 0.3900 0.8809; 0.8955 0.6296 0.1483; 0.8525 0.6351 0.3965; 0.8969 0.6326 0.6480; 0.8545 0.6379 0.8970; 0.8402 0.8817 0.1366; 0.9095 0.8883 0.3854; 0.8402 0.8851 0.6387; 0.9186 0.8957 0.8899"}}, "notes_on_the_results": {"doubts": ["In LDA the band with the layers changing roles settled on another way than in r²SCAN+rVV10, so its top (37.8 meV per formula unit) isn't counted as this route's barrier.", "In r²SCAN+rVV10 the band with the layers changing roles turns sharply at its highest image, which thus wasn't climbing when the band ended. So that barrier is only that image's height, and may be no saddle's."]}, "run_times": ["tighter r²SCAN+rVV10 relaxations of the phases in our DFT code, 4 runs (96 atoms): 67 to 223 s each on 8 vCPUs (AMD EPYC, Intel Xeon).", "one route's r²SCAN+rVV10 relaxations and elastic bands in our DFT code, with starts and steps from PET-MAD, 3 runs (96 atoms): 722 to 996 s each on 4 vCPUs (AMD EPYC).", "a search for paths with PET-MAD, and its r²SCAN+rVV10 saddles in our DFT code (96 atoms): 819 s on 8 vCPUs (AMD EPYC).", "a search for paths with PET-MAD, and its r²SCAN+rVV10 saddles in our DFT code (96 atoms): 1,022 s on 16 vCPUs (AMD EPYC).", "r²SCAN+rVV10 single points in our DFT code, with a search for lower electronic states and Bader charges (96 atoms): 964 s on 8 vCPUs (AMD EPYC).", "the phases, bands and saddle relaxed again in r²SCAN, in our DFT code, with steps from PET-MAD (96 atoms): 1,619 s on 4 vCPUs (AMD EPYC).", "tighter r²SCAN relaxations of the phases in our DFT code (96 atoms): 275 s on 8 vCPUs (Intel Xeon).", "r²SCAN single points in our DFT code, with a search for lower electronic states (96 atoms): 392 s on 8 vCPUs (AMD EPYC).", "the phases, bands and saddle relaxed again in PBEsol, in our DFT code, with steps from PET-MAD (96 atoms): 1,170 s on 4 vCPUs (AMD EPYC).", "tighter PBEsol relaxations of the phases in our DFT code (96 atoms): 601 s on 8 vCPUs (Intel Xeon).", "PBEsol single points in our DFT code, with a search for lower electronic states (96 atoms): 95 s on 8 vCPUs (AMD EPYC).", "the phases, bands and saddle relaxed again in LDA, in our DFT code, with steps from PET-MAD (96 atoms): 1,786 s on 4 vCPUs (AMD EPYC).", "tighter LDA relaxations of the phases in our DFT code (96 atoms): 235 s on 8 vCPUs (Intel Xeon).", "LDA single points in our DFT code, with a search for lower electronic states (96 atoms): 88 s on 8 vCPUs (AMD EPYC).", "HSE06 single points in our DFT code, with a search for lower electronic states (96 atoms): 60 s on one H200.", "r²SCAN+rVV10 single points in our DFT code, with a search for lower electronic states and Berry phases (96 atoms): 1,099 s on 8 vCPUs (AMD EPYC).", "r²SCAN single points in our DFT code, with a search for lower electronic states and Berry phases (96 atoms): 764 s on 16 vCPUs (AMD EPYC).", "PBEsol single points in our DFT code, with a search for lower electronic states and Berry phases (96 atoms): 182 s on 16 vCPUs (AMD EPYC).", "LDA single points in our DFT code, with a search for lower electronic states and Berry phases (96 atoms): 128 s on 16 vCPUs (AMD EPYC).", "one route's r²SCAN+rVV10 relaxations and elastic bands in our DFT code, with starts and steps from PET-MAD (96 atoms): 1,196 s on 8 vCPUs (Intel Xeon).", "r²SCAN+rVV10 single points in our DFT code, with a search for lower electronic states (96 atoms): 108 s on 16 vCPUs (Intel Xeon).", "HSE06 single points in our DFT code, with a search for lower electronic states (96 atoms): 59 s on one H100."]}